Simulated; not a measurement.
{"formula": "LiAc3Ti2O9", "space_group": "P-3m1", "property": "spin–orbit splittings at the band edges", "method": {"name": "r²SCAN with spin–orbit coupling", "program": "dft", "known_error": "In our tests on 11 semiconductors with no atom heavier than tellurium, r²SCAN's split-off energies were typically 5% under the measured ones (in Carrier and Wei, arXiv:cond-mat/0403409), while its gaps are usually too narrow, and its spin splittings have had only one test against measurement (Sakano et al., arXiv:1205.3005)."}, "notes": ["The bands, and so the gap, were made self-consistent with spin–orbit coupling, with no atom moved.", "The crystal has an inversion, which with time reversal keeps every level twofold, so no band's spins are split.", "The remaining notes are on the crystal's structure and ground state.", "In a wide-gap oxide of Ti, V, Nb, Ta, Mo or W, the gap in r²SCAN is typically 0 to 15% below the measured edge of absorption, by our tests."], "structure": {"cell": {"a": 5.599, "c": 6.893}, "sites": [["Li", "1a", 0, 0, 0], ["Ac", "1b", 0, 0, 0.5], ["Ac", "2d", "1/3", "2/3", 0.159], ["Ti", "2d", "1/3", "2/3", 0.6773], ["O", "3f", 0.5, 0, 0.5], ["O", "6i", 0.1714, 0.8286, 0.8258]], "relaxed_in": "r²SCAN", "starting_structure": "a calculated one from the Alexandria database"}, "values": {"r²SCAN_gap_without_the_coupling_eV": 3.39, "r²SCAN_gap_with_the_coupling_eV": 3.31, "valence_top_at": "Γ", "conduction_bottom_at": "Γ", "valence_split_off_energy_eV": 0.21, "valence_spin_splitting_meV": 0, "valence_spin_splitting_coefficient_α_eV_Å": 0, "conduction_spin_splitting_meV": 0, "conduction_spin_splitting_coefficient_α_eV_Å": 0}, "ground_state": {"method": "r²SCAN", "program": "dft", "energy_above_hull_meV_per_atom": 0, "magnetic_order": "none"}, "notes_on_the_results": {"notes": ["Without the coupling, the valence edge at Γ has three levels within 109 meV. With it, the second pair of levels there lies 61 meV lower than the first, and the third 265 meV lower. That fits one threefold level which the crystal field has split, with a split-off energy of 214 meV, though the levels' orbitals weren't examined.", "Without the coupling, the conduction edge at Γ has three levels within 109 meV. With it, the second pair of levels there lies 105 meV higher than the first, and the third 112 meV higher. The closest fit to one threefold level has a split-off energy of 11 meV. That doesn't count as a value, since they may be unrelated f levels of Ac."]}, "run_times": {"this_property": ["r²SCAN+SOC single point with band energies (15 atoms, 4×4×4 k-mesh, with a search for the band edges over many further k-points): 2.6 min on 16 vCPUs (Intel Xeon)."]}}